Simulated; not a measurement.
{"formula": "K2NdPmTe4", "space_group": "P2/m", "property": "refractive index and optical absorption", "method": {"name": "r²SCAN+rVV10 by independent particles, moved to HSE06's gap, without excitons, local fields, phonons or spin–orbit coupling", "program": "our DFT code", "known_error": "We have no test with 4f electrons held in the core, and in our tests on 54 other crystals with direct gaps over 1.2 eV, it missed the refractive index measured below the gap by 3% on average."}, "notes": ["If p, d or f levels of Te form a band edge, spin–orbit coupling mixes them, which can brighten a weak or forbidden transition, though not one that parity forbids, and can shrink the spread between polarisations. The 4f electrons of Nd and Pm are held in the core, so every transition from or to them is missing, and the real crystal can absorb light below these onsets.", "The onsets share the error of HSE06's gap. In our tests on six semiconductors with 4f electrons in the core, HSE06's gap was narrower than the measured one, mostly an edge of absorption, by 0.35 eV on average and by up to 0.6.", "The remaining notes are on the crystal's structure and ground state.", "Nd and Pm are calculated as trivalent, with their 4f electrons held in the core, so those moments and levels are left out. Their PAW files are pslibrary's, regenerated with an added f projector that was set by agreement with VASP.", "The gap in r²SCAN+rVV10 is typically 20 to 30% too narrow, by our tests.", "With spin–orbit coupling a gap in r²SCAN+rVV10 is usually too narrow, so it needn't be nearer the real one than the gap without.", "The ground state's values with spin–orbit coupling are our DFT code's without it, plus the changes that VASP finds in r²SCAN, since our DFT code can't add it with our PAW files that hold 4f electrons in the core."], "caution": "Some of these results are doubtful; see the notes after them.", "structure": {"cell": {"a": 7.914, "b": 4.569, "c": 8.529, "beta": 108.01}, "sites": [["K", "1a", 0, 0, 0], ["K", "1e", 0.5, 0.5, 0], ["Nd", "1f", 0, 0.5, 0.5], ["Pm", "1g", 0.5, 0, 0.5], ["Te", "2m", 0.2408, 0, 0.7182], ["Te", "2n", 0.2623, 0.5, 0.2826]], "relaxed_in": "r²SCAN+rVV10", "starting_structure": "a calculated one from the Alexandria database"}, "values": {"refractive_index_at_long_wavelengths": 2.52, "electronic_permittivity": 6.35, "refractive_index_at_589_nm": 2.88, "refractive_index_at_589_nm_by_polarisation": {"perpendicular to the ab plane": 2.63, "along b": 2.99, "along a": 2.99}, "birefringence_at_long_wavelengths": 0.187, "birefringence_at_589_nm": 0.361, "abbe_number": null, "onset_of_direct_absorption_at_1_per_μm_eV": 2.62, "onset_above_band_gap_eV": 0.76, "onset_of_direct_absorption_at_10_per_μm_eV": 2.75, "direct_absorption_at_589_nm_per_μm": 0, "efficiency_of_an_ideal_solar_cell_0.5_μm_thick_by_direct_absorption_percent": 6.9}, "ground_state": {"method": "r²SCAN+rVV10", "program": "our DFT code", "energy_above_hull_meV_per_atom": 0, "magnetic_order_without_4f_moments": "none"}, "notes_on_the_results": {"notes": ["Every transition is moved up by 0.36 eV, which makes the least direct gap 1.86 eV, as in HSE06. That is also its band gap.", "The transition across r²SCAN+rVV10's least direct gap, at Γ, is forbidden or nearly so: its Kane energy 2|p|²/m is under 0.01 eV. The first transition at that point whose mean Kane energy is 1 eV or more lies 0.78 eV higher.", "Direct absorption that is under 1 per μm, but can still matter in a thick piece, begins at the least direct gap of 1.86 eV.", "Some polarisation reaches 1 per μm at 2.61 eV, and at 2.75 eV all of them do, a spread of 0.14 eV. The first polarisation lies along b and the last perpendicular to the ab plane, 90° apart.", "Up to 9 eV, the mean ε₂, smoothed by 0.1 eV, has peaks of 12 at 3.0 eV and 9.4 at 5.2 eV.", "The mean index rises by 0.5638 from 656 to 486 nm, for an Abbe number of 3.3, which doesn't count, since the crystal absorbs at or near those wavelengths.", "Sunlight (AM1.5G) offers 18.1 mA/cm² above the band gap of 1.86 eV, of which a film 500 nm thick on a mirror, with no reflection at its front, absorbs 4.9. With only the radiative loss of a perfect absorber with that gap, a film's efficiency would be 6.9%.", "Spin–orbit coupling, which is left out, narrows the least direct gap by an estimated 0.29 eV, and may move the onsets by as much.", "The remaining notes are on the crystal's structure and ground state.", "The ground state's band edges weren't searched for again with spin–orbit coupling, so its gap with that may be too wide."]}, "run_times": {"this_property": ["Our DFT code, HSE06 single point with band energies (8 atoms, 54 k-points, bands at 3 k-points): 2.9 min on 16 vCPUs (Intel Xeon).", "Our DFT code, r²SCAN+rVV10 single point with independent-particle optics (8 atoms, 54 k-points, 112 bands, k·p interpolation between the k-points): 3.2 min on 4 vCPUs (Intel Xeon).", "Our DFT code, r²SCAN+rVV10 single point with independent-particle optics (8 atoms, 54 k-points, 1 k-point for the optics, 25 empty bands): 47 s on 4 vCPUs (Intel Xeon).", "Together these used 63 vCPU-minutes."]}}